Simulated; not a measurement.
{"formula": "Li3YI6", "space_group": "C2", "property": "orbital make-up of the electronic states", "method": {"name": "r²SCAN+rVV10, with Löwdin's projections of the states", "program": "our DFT code", "known_error": "In our tests on 61 crystals, our DFT code and VASP agreed within 0.05 eV on a centre and 1 point on a share nine times in ten, but another choice of orbitals often changes a share by 10 to 60% of itself, and typically moves a centre by 0.1 eV, or by 0.3 for an early metal's d and 0.7 for a metal's p."}, "notes": ["Our DFT code projects the states on free atoms' orbitals, made orthogonal by Löwdin's method, and our own script averages over energy, so counts and shares are approximate.", "A shell's centre is the mean energy of the middle 80% of its filled states, over all its element's atoms, and its marks are the means around their 10% and 90% points. Its count includes its share of the bonds, so a formally empty shell has one too.", "Energies are from the valence-band top, and states are counted down to −17 eV. A shell may have gaps between its marks, so its centre is a mean and needn't be a level. Weight in a distant band can pull a mark far out, and the centre too.", "The shares of the highest filled and the lowest empty state are means over any states that are degenerate with them. Those within 0.3 eV can differ, since a flatter band nearby can outweigh that state.", "The rest of the states lies in shells that aren't named, such as most elements' outer s, or in no orbital, as between the atoms. Most metals' empty p shells aren't projected on, so their neighbours' counts and shares take in part of that weight.", "The d shell of Y is wide enough to take in part of the neighbours' states, so its weight in the filled states can be too high.", "These states are calculated without spin–orbit coupling, which would split I 5p.", "The remaining notes are on the crystal's structure and ground state.", "The gap of a halide in r²SCAN+rVV10 is typically 25 to 35% too narrow, by our tests.", "With spin–orbit coupling a gap in r²SCAN+rVV10 is usually too narrow, so it needn't be nearer the real one than the gap without."], "values": {"filled_shells": {"Y 4d": {"electrons_per_atom": 1.8, "centre_eV": null, "lower_mark_eV": null, "upper_mark_eV": -0.9}, "I 5p": {"electrons_per_atom": 5.5, "centre_eV": -1.37, "lower_mark_eV": -2.6, "upper_mark_eV": -0.3}}, "shares_within_0.3_eV_of_the_valence_band_top_percent": {"I 5p": 98, "Y 4d": 1, "the rest": 1}, "shares_within_0.3_eV_of_the_conduction_band_bottom_percent": {"Y 4d": 82, "I 5p": 9, "the rest": 9}, "shares_of_the_highest_filled_state_percent": {"I 5p": 99, "the rest": 1}, "shares_of_the_lowest_empty_state_percent": {"Y 4d": 81, "I 5p": 7, "the rest": 11}}, "structure": {"cell": {"a": 7.382, "b": 12.784, "c": 7.378, "beta": 109.32}, "sites": [["Li", "2a", 0, 0, 0], ["Li", "2a", 0, 0.3427, 0], ["Li", "2b", 0, 0.5134, 0.5], ["Y", "2a", 0, 0.6699, 0], ["I", "4c", 0.2446, 0.5015, 0.254], ["I", "4c", 0.2447, 0.166, 0.2462], ["I", "4c", 0.2513, 0.8383, 0.2441]], "relaxed_in": "r²SCAN+rVV10", "starting_structure": "a calculated one, made by putting other elements into a structure from the Materials Project or the Crystallography Open Database and relaxing it with the learned potential PET-OMat"}, "ground_state": {"method": "r²SCAN+rVV10", "program": "our DFT code", "energy_above_hull_meV_per_atom": 2, "magnetic_order": "none"}, "notes_on_the_results": {"notes": ["Part of Y 4d lies far down, among the s bands, which pull its lower mark down to −9.9 eV, and can pull its centre too, which comes out at −2.46 eV, so neither is given as a value."]}, "run_times": {"this_property": ["Our DFT code, r²SCAN+rVV10 single point with density of states (10 atoms, 4×4×4 k-mesh, 648-point k-mesh for the density of states): 53 s on 16 vCPUs (AMD EPYC)."]}}